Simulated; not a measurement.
{"formula": "BaPd3Rh4O12", "space_group": "Im-3", "property": "orbital make-up of the electronic states", "method": {"name": "r²SCAN, with Löwdin's projections of the states", "program": "our DFT code", "known_error": "In our tests on 61 crystals, our DFT code and VASP agreed within 0.05 eV on a centre and 1 point on a share nine times in ten, but another choice of orbitals often changes a share by 10 to 60% of itself, and typically moves a centre by 0.1 eV, or by 0.3 for an early metal's d and 0.7 for a metal's p."}, "notes": ["Our DFT code projects the states on free atoms' orbitals, made orthogonal by Löwdin's method, and our own script averages over energy, so counts and shares are approximate.", "A shell's centre is the mean energy of the middle 80% of its filled states, over all its element's atoms, and its marks are the means around their 10% and 90% points. Its count includes its share of the bonds, so a formally empty shell has one too.", "What a shell has below the lowest energy that is counted, as in the 2s bands of N, O and F, is left out, so its count can be short.", "Energies are from the Fermi level, and states are counted down to −12 eV, or −17 for Ba 5p. A shell may have gaps between its marks, so its centre is a mean and needn't be a level. Weight in a distant band can pull a mark far out, and the centre too.", "Densities of states are of both spins, and are converged to about 5%, except beside narrow peaks and in dips. Those at the Fermi level are averaged over about 0.1 eV, so beside a steep edge they take in its tail.", "The rest of the states lies in shells that aren't named, such as most elements' outer s, or in no orbital, as between the atoms. Most metals' empty p shells aren't projected on, so their neighbours' counts and shares take in part of that weight.", "The empty d shell of Ba is projected on for the shares, and not for the counts.", "The d shell of Ba is wide enough to take in part of the neighbours' states, so its weight at the Fermi level can be too high.", "These states are calculated without spin–orbit coupling, which would split Ba 5p.", "The remaining notes are on the crystal's structure and ground state.", "Without a U, r²SCAN can turn an insulating oxide or halide with moments into a metal.", "r²SCAN can give a metal moments that are too large, or that the real one lacks, and can choose the wrong order."], "structure": {"cell": {"a": 7.6}, "sites": [["Ba", "2a", 0, 0, 0], ["Pd", "6b", 0, 0.5, 0.5], ["Rh", "8c", 0.25, 0.25, 0.25], ["O", "24g", 0, 0.1812, 0.3115]], "relaxed_in": "r²SCAN", "starting_structure": "a calculated one from the Alexandria database"}, "values": {"filled_shells": {"Ba 5p": {"electrons_per_atom": 5.8, "centre_eV": -11.03, "lower_mark_eV": -11.2, "upper_mark_eV": -7.5}, "Pd 4d": {"electrons_per_atom": 8.3, "centre_eV": -2.54, "lower_mark_eV": -6.2, "upper_mark_eV": -0.6}, "Rh 4d": {"electrons_per_atom": 7.2, "centre_eV": -3.11, "lower_mark_eV": -6.8, "upper_mark_eV": -0.5}, "O 2p": {"electrons_per_atom": 4.9, "centre_eV": -4.32, "lower_mark_eV": -6.8, "upper_mark_eV": -0.9}}, "states_at_the_fermi_level_per_eV_per_atom": 0.5, "mean_states_per_eV_per_atom_in_ranges_from_the_fermi_level": {"−1.5 to 0 eV": 0.95, "−0.3 to 0 eV": 0.73, "0 to 0.3 eV": 0.45, "0 to 1.5 eV": 0.26}, "shares_at_the_fermi_level_percent": {"O 2p": 45, "Rh 4d": 28, "Pd 4d": 23, "Ba 5d": 1, "the rest": 3}, "states_at_the_fermi_level_per_eV_per_atom_of_its_element": {"Ba 5d": 0.051, "Pd 4d": 0.77, "Rh 4d": 0.71, "O 2p": 0.37}}, "ground_state": {"method": "r²SCAN", "program": "our DFT code", "energy_above_hull_meV_per_atom": 60, "magnetic_order": "ferromagnetic"}, "notes_on_the_results": {"notes": ["Within 1.5 eV of the Fermi level the density of states, per eV and atom and averaged over about 0.1 eV, is highest (1.47) at the lower end of that range. Within 1.5 eV of the Fermi level it is lowest (0.035) at +0.90 eV."]}, "run_times": {"this_property": ["Our DFT code, r²SCAN single point with density of states, 2 runs (20 atoms, 7×7×7 k-mesh, 12×12×12 k-mesh for the density of states, spin-polarised): 39 to 40 s each on 16 vCPUs.", "Of these, the runs added for the analysis of the shells (methods run: r²SCAN) used 10 vCPU-minutes.", "Of these, the runs added for the analysis of the Fermi level (methods run: r²SCAN) used 11 vCPU-minutes.", "A calculation may also rest on runs that weren't added for it."]}}